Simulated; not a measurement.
{"subject": "A step of wet etching: the B–O bond of B(OH)₂–OSi(OH)₃, attacked in water by F⁻, with 4 further water molecules", "context": "The cluster is a free molecule that stands for one site of borosilicate glass, with no lattice to hold it. The etchant is met in ammonium fluoride and buffered HF. Clusters and etchants are crossed systematically, so this needn't be a workable etch, and one step's rate isn't a film's etch rate.", "cluster_smiles": "O[Si](O)(O)[O:2][B:1](O)O", "etchant_smiles": "[F-:3]", "numbered_atoms": "1 is the centre, 2 leaves it, and 3 or an atom like it attacks. Protons on N, O, S and halogens are free to move, so the names are of the starting forms.", "total_charge": -1, "method": {"search": "A learned potential (OrbMol-v2), with a correction for the solvent that we fitted to DFT, searched at random for the complexes, intermediates and saddles, with protons passing directly or by way of the other molecules. It kept only paths on which the named etchant breaks the named bond, though a water may bind the centre too, and which leave the cluster's other bonds whole. So an attack by another of the molecules, on another bond or on a capping group may be faster. Most of that search ran on a quicker network that we taught to copy the potential, which then refined the lowest. All structures are closed shells, so no path by way of radicals, or of the solid's own electrons and holes, was searched.", "structures_and_vibrations": "B3LYP-D4 in PySCF, in a C-PCM continuum of water with SMD's radii (but at least 2 Å for metals), then converged the lowest candidates, followed each saddle downhill to both its ends by relaxations in short steps, and gave the vibrations, by differences of its forces. Its basis is def2-SVP on H to F, and def2-TZVP on heavier atoms without the main groups' f functions, with diffuse functions on N, chalcogens and halogens. Every structure, vibration and energy here is from DFT or beyond. ", "energies": "Final energies are single points by PySCF, in the def2-TZVPD basis with density fitting, in SMD's continuum of water at 25 °C, with SMD18's radii for Br and I and at least 2 Å for each metal. Elements past Kr have def2's scalar-relativistic core potentials, and there is no other relativity, no spin–orbit coupling and no counterpoise correction. The second continuum is C-PCM, with 1.2 times the van der Waals radii (1.32 Å for H, and at least 2.4 Å for metals) and no surface tensions. The values in a vacuum are on the same structures. There most ions with two or more negative charges don't bind their last electrons, which only the basis holds in. CCSD(T) is a composite estimate of its basis limit in a vacuum, with ωB97M-V's solvation energy added: Hartree–Fock in quadruple zeta, MP2's correlation extrapolated from triple and quadruple zeta (both by PySCF), and Psi4's DLPNO-CCSD(T) less its local MP2 in triple zeta, with its normal cut-offs, but for a tight one on pairs and looser ones on triples. The bases are jun-cc-pV(n+d)Z for H, B to F and Al to Cl, cc-pwCVnZ for the d block, and aug-cc-pwCVnZ less its highest diffuse shell for the heavier p block, with core potentials from Cu on. The d block's outer cores and the heavier p block's d shells are correlated, and other cores are frozen. On 14 small reactions of ours, the local approximation was 0.014 eV (0.6% of their mean size) from canonical CCSD(T) on average, and at most 0.04 eV (3%), and bound every complex a little too weakly.", "charges_and_bond_orders": "Charges, Wiberg's bond orders (both in intrinsic atomic orbitals) and frontier levels are ωB97M-V's in SMD. Atoms are numbered by their lines in that point's own structure, and angles are in degrees.", "free_energies": "A free energy adds to each method's energy the zero-point and thermal terms of a rigid rotor and harmonic oscillator, with Grimme's free-rotor entropy for soft modes, at 1 mol/L. Each state is the lowest arrangement that was found for it, with no symmetry number or entropy of conformers, so values are for one bond. Changes of conformer and of hydrogen bonds, the moves of protons away from an intermediate's centre or within the reactants' and products' complexes, and a metal's uptake of water are all taken to be fast.", "barriers_and_rates": "The barrier is the largest rise in free energy along the path, from the separate reactants, their complex, or any intermediate that is reached before that rise's top. B3LYP-D4, with estimated thermal terms, judges which minima off the path are so reached. But where such a minimum seemed deep enough to raise the barrier, and its way in lay within about 30 kJ/mol of that top, ωB97M-V at 25 °C settles it for all methods. Every method's barrier is along the path that is lowest by ωB97M-V, which needn't be its own lowest. Rates are Eyring's, with no tunnelling or recrossing. The continuum is that of pure water at 25 °C at every temperature, which is a rough stand-in for a hot or concentrated bath, and its own entropy is counted in the energy. Bringing molecules together costs a gas's entropy here, so a barrier from the separate reactants probably grows too fast with temperature, by roughly 15 kJ/mol in 100 K, and these rates give no reliable activation energy."}, "known_errors": "These calculations missed their check against measurements, in every method. On 31 measured rates of molecules in water, ωB97M-V's barriers are 13 kJ/mol (17%) off on average, which is over a hundredfold in rate. It orders 49 of 53 clearly different pairs of molecules' rates rightly, but its differences are about as far off as the measured ones are large. Against 19 etch rates of Si, Ge and their compounds, each taken as one site's barrier, it's 27 kJ/mol (30%) off, and orders only 16 of 21 clear pairs rightly, so it doesn't predict selectivities. Its 22 activation energies are 30 kJ/mol (51%) too low on average. No molecule tested an oxidation, fluoride's attack on Si, or any bond of Si or Ge but Si–O, and nothing tested HfO₂, ZrO₂, a low-k film or any III–V compound but AlN. For four reactions of fluoroborates, ωB97M-V's barriers are 16 kJ/mol (17%) off on average. In our own tests, three new searches in place of the one, with an earlier and less thorough way of following them up, moved 102 barriers by 4 kJ/mol (6%) on average, 13 of them by over 10, and by at most 26. Converging and vibrating the structures again in a triple-zeta basis on every atom moved 21 smaller cases' barriers by 1.2 kJ/mol (1.4%) on average, and by at most 4. The forces leave out the grid's response. Adding it, on a finer grid, moved 34 structures' free energies by 0.3 kJ/mol on average (0.4% of a typical barrier), and by at most 3.", "separate_reactants": {"about": "The zero of every level is the cluster alone at 1 mol/L, and the etchant together with its waters at 1 mol/L, each in the continuum. The etchant's waters are arranged as in a further search, for forms with fewer hydrogen bonds, whose softer vibrations lower the free energy. ", "cluster": {"centre": "B2", "centre's_charge": 0.99, "centre's_neighbours": [{"atoms": "B2–O4", "group": "O(Si), which leaves", "length_ang": 1.375, "bond_order": 0.94, "charge": -0.89, "hydrogen_bonds_accepted": 0}, {"atoms": "B2–O1", "group": "OH", "length_ang": 1.367, "bond_order": 1.01, "charge": -0.75, "hydrogen_bonds_accepted": 0, "angle_from_the_leaving_atom": 121}, {"atoms": "B2–O3", "group": "OH", "length_ang": 1.369, "bond_order": 1.0, "charge": -0.75, "hydrogen_bonds_accepted": 0, "angle_from_the_leaving_atom": 119}], "highest_filled_eV": -11.565, "lowest_empty_eV": 0.49}, "etchant_with_its_waters": {"molecules": "F⁻ + 4 H₂O", "highest_filled_eV": -11.175, "imaginary_modes_counted_as_real_per_cm": ["52i", "10i"]}}, "mechanism": "associative: the centre takes a new group, and the bond breaks afterwards", "lowest_path_found": [{"point": "the reactants' complex", "molecules": "BSiH₅O₆ + F⁻ + 4 H₂O", "free_energy_at_25_C_kJ_per_mol": {"ωB97M-V": 24.5, "PBE0-D3(BJ)": 15.8, "r²SCAN-D4": 11.1, "LC-ωPBE-D3(BJ)": 29.3, "ωB97M-V in C-PCM": 12.9}, "energy_without_thermal_terms_by_ωB97M-V_kJ_per_mol": -67.5, "centre": "B6", "centre's_charge": 0.96, "centre's_neighbours": [{"atoms": "B6–O5", "group": "O(Si), which leaves", "length_ang": 1.375, "bond_order": 0.94, "charge": -0.88, "hydrogen_bonds_accepted": 0}, {"atoms": "B6–O7", "group": "OH", "length_ang": 1.383, "bond_order": 0.97, "charge": -0.74, "hydrogen_bonds_accepted": 1, "angle_from_the_leaving_atom": 117}, {"atoms": "B6–O8", "group": "OH", "length_ang": 1.356, "bond_order": 1.06, "charge": -0.78, "hydrogen_bonds_accepted": 0, "angle_from_the_leaving_atom": 122}]}, {"point": "saddle 1", "what": "Between the two ends of its descents, B6–F9 forms.", "unstable_mode_per_cm": "228i", "that_mode_mostly_changes": ["B6–F9"], "free_energy_at_25_C_kJ_per_mol": {"ωB97M-V": 33.1, "PBE0-D3(BJ)": 36.8, "r²SCAN-D4": 27.0, "LC-ωPBE-D3(BJ)": 42.5, "ωB97M-V in C-PCM": 29.9}, "energy_without_thermal_terms_by_ωB97M-V_kJ_per_mol": -48.7, "centre": "B6", "centre's_charge": 0.91, "centre's_neighbours": [{"atoms": "B6–O5", "group": "O(Si), which leaves", "length_ang": 1.408, "bond_order": 0.87, "charge": -0.89, "hydrogen_bonds_accepted": 0}, {"atoms": "B6–O7", "group": "OH", "length_ang": 1.396, "bond_order": 0.94, "charge": -0.8, "hydrogen_bonds_accepted": 0, "angle_from_the_leaving_atom": 118}, {"atoms": "B6–O8", "group": "OH", "length_ang": 1.404, "bond_order": 0.92, "charge": -0.78, "hydrogen_bonds_accepted": 0, "angle_from_the_leaving_atom": 116}, {"atoms": "B6–F9", "group": "F", "length_ang": 1.879, "bond_order": 0.3, "charge": -0.56, "hydrogen_bonds_accepted": 3, "angle_from_the_leaving_atom": 100}]}, {"point": "intermediate 1", "what": "an adduct", "molecules": "BSiH₅O₆F⁻ + 4 H₂O", "free_energy_at_25_C_kJ_per_mol": {"ωB97M-V": 5.9, "PBE0-D3(BJ)": 4.1, "r²SCAN-D4": -0.7, "LC-ωPBE-D3(BJ)": 10.8, "ωB97M-V in C-PCM": -3.8}, "energy_without_thermal_terms_by_ωB97M-V_kJ_per_mol": -83.2, "centre": "B6", "centre's_charge": 0.94, "centre's_neighbours": [{"atoms": "B6–O5", "group": "O(Si), which leaves", "length_ang": 1.453, "bond_order": 0.79, "charge": -0.92, "hydrogen_bonds_accepted": 0}, {"atoms": "B6–O7", "group": "OH", "length_ang": 1.481, "bond_order": 0.74, "charge": -0.74, "hydrogen_bonds_accepted": 2, "angle_from_the_leaving_atom": 107}, {"atoms": "B6–O8", "group": "OH", "length_ang": 1.471, "bond_order": 0.77, "charge": -0.78, "hydrogen_bonds_accepted": 1, "angle_from_the_leaving_atom": 114}, {"atoms": "B6–F9", "group": "F", "length_ang": 1.439, "bond_order": 0.69, "charge": -0.54, "hydrogen_bonds_accepted": 0, "angle_from_the_leaving_atom": 108}]}, {"point": "saddle 2", "what": "Between the two ends of its descents, B6–O5 breaks.", "unstable_mode_per_cm": "140i", "that_mode_mostly_changes": ["O5–B6"], "free_energy_at_25_C_kJ_per_mol": {"ωB97M-V": 69.5, "PBE0-D3(BJ)": 68.2, "r²SCAN-D4": 58.0, "LC-ωPBE-D3(BJ)": 80.1, "ωB97M-V in C-PCM": 58.2}, "energy_without_thermal_terms_by_ωB97M-V_kJ_per_mol": -15.0, "centre": "B6", "centre's_charge": 0.97, "centre's_neighbours": [{"atoms": "B6–O5", "group": "O(Si), which leaves", "length_ang": 2.231, "bond_order": 0.19, "charge": -1.01, "hydrogen_bonds_accepted": 2}, {"atoms": "B6–O7", "group": "OH", "length_ang": 1.368, "bond_order": 1.0, "charge": -0.77, "hydrogen_bonds_accepted": 0, "angle_from_the_leaving_atom": 99}, {"atoms": "B6–O8", "group": "OH", "length_ang": 1.376, "bond_order": 0.97, "charge": -0.76, "hydrogen_bonds_accepted": 1, "angle_from_the_leaving_atom": 100}, {"atoms": "B6–F9", "group": "F", "length_ang": 1.375, "bond_order": 0.79, "charge": -0.47, "hydrogen_bonds_accepted": 0, "angle_from_the_leaving_atom": 92}]}, {"point": "the products' complex", "molecules": "SiH₄O₄ + BH₃O₃F⁻ + 3 H₂O", "free_energy_at_25_C_kJ_per_mol": {"ωB97M-V": 18.5, "PBE0-D3(BJ)": 14.3, "r²SCAN-D4": 9.6, "LC-ωPBE-D3(BJ)": 22.3, "ωB97M-V in C-PCM": 6.0}, "energy_without_thermal_terms_by_ωB97M-V_kJ_per_mol": -71.7, "centre": "B6", "centre's_charge": 0.95, "centre's_neighbours": [{"atoms": "B6–O5", "group": "OH(Si), which leaves", "length_ang": 4.659, "bond_order": 0, "charge": -0.95, "hydrogen_bonds_accepted": 0}, {"atoms": "B6–O7", "group": "OH", "length_ang": 1.47, "bond_order": 0.77, "charge": -0.78, "hydrogen_bonds_accepted": 1}, {"atoms": "B6–O8", "group": "OH", "length_ang": 1.449, "bond_order": 0.8, "charge": -0.79, "hydrogen_bonds_accepted": 1}, {"atoms": "B6–F9", "group": "F", "length_ang": 1.459, "bond_order": 0.68, "charge": -0.55, "hydrogen_bonds_accepted": 0}, {"atoms": "B6–O13", "group": "OH", "length_ang": 1.471, "bond_order": 0.76, "charge": -0.77, "hydrogen_bonds_accepted": 1}]}], "barrier": {"at_25_C_kJ_per_mol": {"ωB97M-V": 69.5, "PBE0-D3(BJ)": 68.2, "r²SCAN-D4": 58.7, "LC-ωPBE-D3(BJ)": 80.1, "ωB97M-V in C-PCM": 62.0}, "range_over_the_methods_kJ_per_mol": 21.4, "that_range_as_percent_of_ωB97M-V's_barrier": 31, "by_ωB97M-V_it_runs": "from the separate reactants to saddle 2", "its_parts_by_ωB97M-V_kJ_per_mol": {"energy_in_a_vacuum": -85.9, "the_continuum": 70.9, "zero_point_energy": 14.3, "thermal_enthalpy": -8.4, "minus_T_times_entropy": 78.7}, "the_same_rise_by_the_structures'_B3LYP-D4_kJ_per_mol": 65.8}, "rates": [{"celsius": 25, "barrier_by_ωB97M-V_kJ_per_mol": 69.5, "log10_of_the_rate_per_second_with_1_mol_per_L_of_etchant": {"ωB97M-V": 0.6, "PBE0-D3(BJ)": 0.8, "r²SCAN-D4": 2.5, "LC-ωPBE-D3(BJ)": -1.2, "ωB97M-V in C-PCM": 1.9}, "log10_of_the_dilute_rate_constant_from_the_separate_reactants_by_ωB97M-V_L_per_mol_s": 0.6}, {"celsius": 80, "barrier_by_ωB97M-V_kJ_per_mol": 83.1, "log10_of_the_rate_per_second_with_1_mol_per_L_of_etchant": {"ωB97M-V": 0.6, "PBE0-D3(BJ)": 0.8, "r²SCAN-D4": 2.3, "LC-ωPBE-D3(BJ)": -1.0, "ωB97M-V in C-PCM": 2.3}}], "net_reaction": {"about": "That bond's reaction with the neutral reagent, between separate molecules in the continuum with no explicit water, each at 1 mol/L but for water, which is pure. Against eight measured equilibria, ωB97M-V's net reactions are 28 kJ/mol (109%) too favourable for the four in which HF replaces a borate's OH, and 6 (47%) off on average for the rest. Against the NBS tables (Wagman et al., J. Phys. Chem. Ref. Data 11, Suppl. 2, 1982), ωB97M-V in SMD hydrates a lone HF 14 kJ/mol (43%) too weakly, and a water 4 kJ/mol (16%) too strongly, which by itself makes the side with HF too high.", "smiles": "F + OB(O)O[Si](O)(O)O >> OB(O)F + O[Si](O)(O)O", "free_energy_at_25_C_kJ_per_mol": {"ωB97M-V": -24.8, "PBE0-D3(BJ)": -24.6, "r²SCAN-D4": -27.4, "LC-ωPBE-D3(BJ)": -23.5, "CCSD(T)": -23.3, "ωB97M-V in C-PCM": -20.8}, "energy_without_thermal_terms_by_ωB97M-V_kJ_per_mol": -15.8}, "other_saddles_or_held_points": {"about": "These are the structures' own B3LYP-D4 energies, with no thermal terms, above the reactants' complex. None is on the paths above.", "list": [{"between": ["the reactants' complex", "an adduct"], "is_a_saddle": true, "energy_kJ_per_mol": 36.7, "changing_bonds_ang": ["B–O 1.60", "O–H 1.21", "O–H 1.21"]}, {"between": ["intermediate 1", "an adduct"], "is_a_saddle": true, "energy_kJ_per_mol": 61.9, "changing_bonds_ang": ["O–H 1.16", "O–H 1.27"]}, {"between": ["the products' complex", "an adduct"], "is_a_saddle": true, "energy_kJ_per_mol": 74.7, "changing_bonds_ang": ["O–B 2.02"]}, {"between": ["an adduct", "a side reaction's product"], "is_a_saddle": true, "energy_kJ_per_mol": 103.6, "changing_bonds_ang": ["O–B 2.34"]}]}, "starts_in_the_search": 8979, "series": ["B–OSi(OH)₃, with OH or F on the centre, in which what changes is the number of F groups on the centre", "B(OH)₂ bound to a bridge, in which what changes is the group that leaves", "B(OH)₂–OSi(OH)₃ with each etchant"], "structures_ang": {"the separate cluster": ["O 2.422 1.452 0.560", "B 1.533 0.458 0.258", "O 1.956 -0.838 0.142", "O 0.203 0.745 0.060", "Si -1.135 -0.137 -0.262", "O -1.400 -1.011 1.094", "O -0.992 -1.056 -1.603", "O -2.360 0.864 -0.652", "H 2.009 2.328 0.617", "H 2.907 -0.954 0.293", "H -2.158 -1.614 1.121", "H -0.351 -1.783 -1.606", "H -2.633 1.546 -0.021"], "the reactants' complex": ["O 0.119 -0.198 1.475", "Si 1.230 0.316 0.377", "O 1.884 1.700 0.919", "O 2.472 -0.707 0.154", "O 0.453 0.486 -1.054", "B -0.800 0.659 -1.594", "O -1.393 1.900 -1.447", "O -1.445 -0.332 -2.258", "F -0.472 -2.634 -1.827", "O 0.249 3.562 1.982", "O 2.090 -2.606 -1.672", "O -1.064 -2.458 0.692", "O -1.862 1.868 1.511", "H -0.343 -1.055 1.241", "H 1.303 2.398 1.325", "H 2.357 -1.440 -0.516", "H -2.260 1.951 -1.878", "H -1.017 -1.239 -2.148", "H -0.592 3.046 1.900", "H 0.384 3.678 2.934", "H 1.092 -2.662 -1.755", "H 2.375 -3.483 -1.376", "H -0.836 -2.579 -0.275", "H -0.704 -3.237 1.141", "H -1.924 1.997 0.546", "H -1.295 1.071 1.602"], "saddle 1": ["O -1.594 0.439 2.151", "Si -2.205 0.032 0.686", "O -2.492 -1.568 0.543", "O -3.710 0.677 0.557", "O -1.224 0.615 -0.464", "B -0.209 0.223 -1.357", "O 0.664 1.211 -1.817", "O -0.552 -0.793 -2.264", "F 0.911 -0.720 -0.180", "O 3.142 -1.284 -1.545", "O -0.209 -3.021 0.422", "O 1.223 3.030 0.238", "O 1.090 0.831 1.901", "H -0.621 0.611 2.190", "H -1.708 -2.174 0.499", "H -3.811 1.624 0.731", "H 0.831 1.901 -1.137", "H 0.146 -0.935 -2.919", "H 2.322 -1.057 -1.045", "H 3.316 -0.502 -2.088", "H 0.314 -2.222 0.160", "H -0.191 -3.601 -0.354", "H 0.467 3.605 0.432", "H 1.204 2.340 0.942", "H 1.740 0.559 2.566", "H 1.157 0.178 1.154"], "intermediate 1": ["O 0.182 0.877 2.581", "Si -0.020 1.320 1.017", "O -0.730 2.794 1.101", "O 1.421 1.504 0.241", "O -0.932 0.217 0.263", "B -1.159 -0.206 -1.108", "O -0.324 -1.405 -1.347", "O -0.909 0.839 -2.113", "F -2.549 -0.553 -1.248", "O 1.128 -1.654 2.767", "O -1.827 3.276 -1.349", "O 2.291 -0.848 -0.824", "O -0.059 -3.092 0.769", "H 0.543 -0.040 2.706", "H -1.135 3.102 0.252", "H 1.825 0.677 -0.124", "H -0.479 -1.785 -2.223", "H 0.041 0.973 -2.243", "H 0.711 -2.178 2.035", "H 2.080 -1.688 2.589", "H -1.520 2.403 -1.715", "H -1.371 3.947 -1.879", "H 1.372 -1.137 -1.058", "H 2.577 -1.458 -0.127", "H -0.216 -2.504 -0.014", "H -0.940 -3.382 1.047"], "saddle 2": ["O 1.840 0.623 -2.171", "Si 0.565 1.259 -1.323", "O -0.813 1.230 -2.246", "O 1.046 2.839 -1.233", "O 0.307 0.522 0.066", "B -0.819 -1.373 -0.282", "O 0.038 -1.981 -1.158", "O -1.990 -0.853 -0.785", "F -0.766 -1.699 1.052", "O -1.163 1.625 1.927", "O -3.449 0.472 1.064", "O 2.343 -0.410 1.414", "O 2.399 -2.698 -0.027", "H 1.856 -0.345 -2.209", "H -1.436 0.544 -1.924", "H 0.403 3.471 -0.881", "H 0.871 -2.311 -0.736", "H -2.567 -0.434 -0.095", "H -0.572 1.239 1.203", "H -1.116 2.586 1.811", "H -3.793 -0.086 1.778", "H -2.669 0.948 1.459", "H 1.575 -0.004 0.898", "H 3.096 0.180 1.260", "H 2.471 -1.894 0.554", "H 2.341 -3.449 0.582"], "the products' complex": ["O -1.228 -1.108 0.507", "Si -2.306 -0.091 -0.203", "O -1.999 0.003 -1.803", "O -3.844 -0.612 0.024", "O -2.302 1.356 0.551", "B 1.476 -0.434 -1.505", "O 0.546 0.106 -2.506", "O 1.748 0.547 -0.474", "F 2.717 -0.800 -2.179", "O 2.617 -0.436 1.991", "O 0.134 2.459 0.450", "O 0.003 -0.339 2.845", "O 0.899 -1.649 -0.909", "H -0.420 -1.370 -0.037", "H -1.042 0.069 -2.096", "H -4.091 -1.472 -0.346", "H 0.838 0.965 -2.841", "H 2.152 0.150 0.328", "H 0.741 -2.331 -1.578", "H -0.489 -0.595 2.027", "H 2.877 -1.369 1.973", "H -1.425 1.831 0.541", "H -0.220 0.594 2.984", "H 0.193 3.207 -0.163", "H 1.696 -0.435 2.353", "H 0.730 1.754 0.064"]}, "run_times": ["search by a learned potential (OrbMol-v2) plus a model of solvation (26 atoms): 940 s on 32 vCPUs (AMD EPYC).", "convergence of saddles, with the descents to their ends, by B3LYP-D4 in C-PCM water, in PySCF, 10 runs (26 atoms): 110 to 753 s each on 8 vCPUs (AMD EPYC, Intel Xeon).", "relaxation of the lowest candidates by B3LYP-D4 in C-PCM water, in PySCF, 3 runs (26 atoms): 408 to 422 s each on 8 vCPUs (AMD EPYC, Intel Xeon).", "vibrations by B3LYP-D4 in C-PCM water, in PySCF, 6 runs (13 to 26 atoms): 165 to 1,082 s each on 16 vCPUs (AMD EPYC, Intel Xeon).", "def2-TZVPD single points in PySCF, in four functionals in SMD water, and in ωB97M-V also in C-PCM and a vacuum, 12 runs (2 to 26 atoms): 11 to 1,466 s each on 4 vCPUs (AMD EPYC, Intel Xeon).", "search by a learned potential (OrbMol-v2) plus a model of solvation, 2 runs (13 atoms): 172 to 417 s each on 16 vCPUs (AMD EPYC).", "relaxation of the lowest candidates by B3LYP-D4 in C-PCM water, in PySCF, 5 runs (2 to 13 atoms): 12 to 233 s each on 4 vCPUs (AMD EPYC).", "vibrations by B3LYP-D4 in C-PCM water, in PySCF, 4 runs (2 to 13 atoms): 7 to 176 s each on 4 vCPUs (AMD EPYC).", "search by a learned potential (OrbMol-v2) plus a model of solvation, 3 runs (2 to 9 atoms): 11 to 208 s each on 4 vCPUs (AMD EPYC)."]}